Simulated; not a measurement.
{"formula": "Rb2Se", "space_group": "Fm-3m", "property": "lattice thermal conductivity", "of": {"temperature_K": 600}, "method": {"name": "the phonons' Boltzmann equation with three-phonon, four-phonon and isotope scattering, and wave-like tunnelling between branches, on forces from r²SCAN+rVV10", "program": "The DFT code, phono3py 4.13 and FourPhonon 1.3, with our own scripts for the force constants", "known_error": "In our tests near 300 K, some in PBEsol, crystals that were too anharmonic for this method or had imaginary modes came out at 0.3 to 4 times the measured value."}, "notes": ["Wavevectors q are in the reciprocal axes of the conventional cell.", "The remaining notes are on the crystal's structure and ground state.", "The gap in r²SCAN+rVV10 is typically 20 to 30% too narrow, by our tests."], "caution": "Some of these results are doubtful; see the notes after them.", "values": {"conductivity_W_per_m_K": null}, "structure": {"cell": {"a": 7.98}, "sites": [["Rb", "8c", 0.25, 0.25, 0.25], ["Se", "4a", 0, 0, 0]], "relaxed_in": "r²SCAN+rVV10", "starting_structure": "a measured one from the Crystallography Open Database"}, "ground_state": {"method": "r²SCAN+rVV10", "program": "dft", "energy_above_hull_meV_per_atom": 0, "magnetic_order": "none"}, "notes_on_the_results": {"notes": ["The conductivity isn't settled, since in displacements as large as thermal motion's at 600 K the cubic forces are 41.9% of the harmonic ones, and we trust force constants of the lattice at rest only up to 30%. The fitted force constants give no imaginary phonon.", "Its phonons' widths are on average 9.8% of their frequencies, where we trust this perturbation theory only up to 8%. Without four-phonon scattering, whose calculated rates are unsure once they are so high, the mean width would be 6.0%. The solution itself came to 1.15 W/(m K), as a mean over directions. That and the figures below may be far off, and count as no values. In our tests, crystals that were too anharmonic mostly came out at 0.4 to 0.9 times their measured conductivities, but CuI at 4 times. The force constants were fitted to the forces in 70 randomly displaced supercells, with Born charges found by perturbation theory with r²SCAN.", "The heat capacity is 0.97 MJ/(m³ K). In displacements as large as classical thermal motion's, the cubic forces are 42% of the harmonic ones. The strongest bonds set that figure, which says little of a loosely held atom. Over all the modes, most of which carry little heat, the phonons' widths are on average 9.8% of their frequencies, and would be 6.0% without four-phonon scattering. Four-phonon collisions make 25% of the scattering of those that carry the heat.", "Half of the heat is carried by phonons below 31 cm⁻¹, and nine tenths below 73, in a spectrum that reaches 141. Half is carried by free paths of over 9.8 nm, in modes that hold 2.9% of the heat capacity. Half is carried by phonons that are faster than 1.5 km/s, and half by those that live longer than 5.5 ps. These medians follow whichever modes still carry the heat, so more scattering can raise them.", "By frequency, in steps of 10 cm⁻¹ from zero, the shares of the heat are 10, 23, 14, 16, 11, 6, 8, 7 and 3%, with 2% above 90. By branch, counted from the lowest at each wavevector, the first 6 carry 27, 32, 25, 3, 7 and 4%, and the other 3 together 2%.", "These are the 8 modes with the largest shares of the heat on this mesh of 4,913 wavevectors, each with its number of equivalent wavevectors, its frequency, speed and lifetime, and their joint share: branch 2 at q = (2/17, 2/17, 0), ×12, 11 cm⁻¹, 1.5 km/s, 160 ps, 3.8%; branch 1 at q = (1/17, 1/17, 1/17), ×8, 6 cm⁻¹, 1.4 km/s, 190 ps, 3.5%; branch 2 at q = (1/17, 1/17, 1/17), ×8, 6 cm⁻¹, 1.4 km/s, 190 ps, 3.5%; branch 3 at q = (1/17, 1/17, 1/17), ×8, 12 cm⁻¹, 2.7 km/s, 42 ps, 2.8%; branch 3 at q = (2/17, 0, 0), ×6, 14 cm⁻¹, 2.8 km/s, 49 ps, 2.5%; branch 2 at q = (3/17, 3/17, 1/17), ×24, 16 cm⁻¹, 1.4 km/s, 65 ps, 2.3%; branch 2 at q = (3/17, 1/17, 1/17), ×24, 12 cm⁻¹, 1.5 km/s, 38 ps, 1.7%; branch 3 at q = (3/17, 1/17, 1/17), ×24, 23 cm⁻¹, 2.7 km/s, 10 ps, 1.5%. The modes nearest Γ also stand for the longer waves that the mesh misses, so their shares, and those of the lowest frequencies, depend on the mesh. The four-phonon rates are sampled at random, so the lifetime and share of a mode that is scattered mostly that way can be far off.", "It would be 38% higher without four-phonon scattering, the same with one isotope of each element, and 3% lower by relaxation times, which treat every collision as resisting the flow. Tunnelling between modes gives 8% of it, or 0.09 W/(m K), which is left out of the shares of the heat above. Our own correction for the longest sound waves, which phono3py's mesh samples poorly, gives 7% of the conductivity. In grains of 100 nm, whose walls scatter every phonon, it is 0.91 W/(m K), or 79% as much. That includes 0.09 W/(m K) of tunnelling, which was calculated again with the walls' scattering added to the modes' widths. Of the heat in those grains, tunnelling aside, half is carried below 38 cm⁻¹ and nine tenths below 76, and the lowest three branches carry 80%. Tunnelling isn't calculated again for the mean values without four-phonon scattering and with one isotope of each element, but is held at 0.09 W/(m K).", "By the fitted force constants, the lowest optical mode at Γ is 79 cm⁻¹, with 100% of its kinetic energy on Rb; and the lowest mode of the waves that double the cell, at L, is 37 cm⁻¹, moving the atoms mostly across the wavevector, with 63% of its kinetic energy on Rb and 37% on Se. Under 40 cm⁻¹ the fit can be off by tens of cm⁻¹, and can hide a weak instability. A mode can be low because its atoms are heavy, so these shares needn't show which atom is held most loosely.", "At 600 K its phonons are strongly damped. Heat then also shifts their frequencies, which is left out, and can change the value by a third or more.", "A separate calculation of its harmonic spectrum, by frozen waves, found no imaginary mode at its own wavevectors."]}, "run_times": {"this_property": ["Drawing of randomly displaced supercells: 1 s on 4 vCPUs (AMD EPYC).", "r²SCAN+rVV10 single point, 34 runs: from 14 s (18 atoms, 2×2×2 k-mesh) to 23 s (30 atoms, 4 k-points) on 4 vCPUs (AMD EPYC), summing to 11 min.", "r²SCAN+rVV10 single point, 40 runs: from 6 s (27 atoms, 6 k-points) to 18 s (30 atoms, 12 k-points) on 16 vCPUs (AMD EPYC), summing to 7.2 min.", "r²SCAN DFPT permittivity and Born charges with their ground state (3 atoms, 5×5×5 k-mesh, further k-points of its own for the field's response): 13 s on 4 vCPUs (AMD EPYC).", "phono3py and FourPhonon, phonon Boltzmann transport with three-phonon scattering and randomly sampled four-phonon processes, after a fit of force constants to given forces (3 atoms, 4,913 three-phonon q-points): 83 s on 16 vCPUs (AMD EPYC).", "Together these used 3.0 vCPU-hours."]}}